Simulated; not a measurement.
{"formula": "MnAu2Zn3", "space_group": "Cmmm", "property": "Bader charges", "method": {"name": "r²SCAN, with Bader's analysis of the density", "program": "our DFT code", "known_error": "In our tests on over 100 crystals, our DFT code's and VASP's mean charges of an element differed by 0.01 e in the median, and by about 0.3 e at most, in perchlorates, where our DFT code's match a calculation with all the electrons."}, "notes": ["Sites are numbered by element in the order of the structure's list, and are given only where an element's atoms differ by 0.05 e or more.", "A Bader charge is not an oxidation state: in a salt it's usually smaller, and in an alloy it also counts how the atoms share the space.", "Our own script averages the atoms' charges, and gives any maximum of the density on a bond between two like atoms of a non-metal or metalloid to those atoms.", "Electrons between the atoms, as in an electride, count as an atom's unless the density has a maximum there.", "The values leave out spin–orbit coupling.", "The remaining notes are on the crystal's structure and ground state.", "r²SCAN can give a metal moments that are too large, or that the real one lacks, and can choose the wrong order."], "structure": {"cell": {"a": 3.928, "b": 11.969, "c": 3.877}, "sites": [["Mn", "2a", 0, 0, 0], ["Au", "4i", 0, 0.3388, 0], ["Zn", "2c", 0.5, 0, 0.5], ["Zn", "4j", 0, 0.1651, 0.5]], "relaxed_in": "r²SCAN", "starting_structure": "a calculated one from the Alexandria database"}, "values": {"mean_charges_e": {"Mn": 0.74, "Au": -0.83, "Zn": 0.3}, "charges_of_unlike_sites_e": {"Zn1": 0.2, "Zn2": 0.35}, "mean_basin_volumes_Å3": {"Mn": 11.9, "Au": 20.5, "Zn": 12.7}}, "ground_state": {"method": "r²SCAN", "program": "our DFT code", "energy_above_hull_meV_per_atom": 25, "magnetic_order": "antiferromagnetic"}, "run_times": {"this_property": ["Our DFT code, r²SCAN single point with Bader charges (12 atoms, 540 k-points, spin-polarised): 29 s on 16 vCPUs (AMD EPYC)."]}}